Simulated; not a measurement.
{"formula": "Pd3Pt2Zn2", "space_group": "C2/m", "property": "Bader charges", "method": {"name": "r²SCAN, with Bader's analysis of the density", "program": "our DFT code", "known_error": "In our tests on over 100 crystals, our DFT code's and VASP's mean charges of an element differed by 0.01 e in the median, and by about 0.3 e at most, in perchlorates, where our DFT code's match a calculation with all the electrons."}, "notes": ["A Bader charge is not an oxidation state: in a salt it's usually smaller, and in an alloy it also counts how the atoms share the space.", "Our own script averages the atoms' charges, and gives any maximum of the density on a bond between two like atoms of a non-metal or metalloid to those atoms.", "Electrons between the atoms, as in an electride, count as an atom's unless the density has a maximum there.", "The values leave out spin–orbit coupling."], "structure": {"cell": {"a": 8.829, "b": 3.937, "c": 5.886, "beta": 95.2}, "sites": [["Pd", "2a", 0, 0, 0], ["Pd", "4i", 0.2907, 0, 0.8459], ["Pt", "4i", 0.4154, 0, 0.2996], ["Zn", "4i", 0.1357, 0, 0.4179]], "relaxed_in": "r²SCAN", "starting_structure": "a calculated one from the Alexandria database"}, "values": {"mean_charges_e": {"Pd": -0.08, "Pt": -0.51, "Zn": 0.63}, "mean_basin_volumes_Å3": {"Pd": 15.1, "Pt": 17.9, "Zn": 10.5}}, "ground_state": {"method": "r²SCAN", "program": "our DFT code", "energy_above_hull_meV_per_atom": 49, "magnetic_order": "none"}, "run_times": {"this_property": ["Our DFT code, r²SCAN single point with Bader charges (7 atoms, 972 k-points): 17 s on 16 vCPUs (AMD EPYC)."]}}